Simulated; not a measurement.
{"formula": "BaTiIr", "space_group": "P4/nmm", "property": "optical response and colour of a metal", "method": {"name": "r²SCAN", "program": "dft", "known_error": "In our tests on 21 metals, its reflectance near 633 nm missed the measured one by 4 percentage points in the median, but by 19 to 28 in copper, TiN and AuAl₂, and in an earlier test by 38 in VN."}, "notes": ["The spectrum is that of independent particles, without local fields or spin–orbit coupling. The free electrons' damping isn't calculated, but taken as 0.1 eV. The transitions between bands are smeared by 0.1 eV, and their lifetimes, which would smooth peaks and dips, are left out.", "A reflectance is a flat surface's at normal incidence, and the colour is that of its mirror reflection in daylight. They and ε are means over polarisations. The film is free-standing and has that mean ε, and the sunlight is AM1.5G. The sphere is far smaller than the wavelength, and a value for a range is a mean over photon energy. The dip is the lowest clear local minimum from 390 to 750 nm, and its place is only rough.", "Local fields would change ε most for light polarised perpendicular to its layers.", "The lowest plasmon is taken as the first energy at which ε₁ rises through zero with an ε₂ under 2, or under 5 if that zero is sharp. The strongest peak of energy loss can lie far higher. Over 8 eV ε₁ often grazes zero, so the plasmon can be many eV wide, and another zero could have counted. Its energy hasn't been tested against measurement."], "caution": "The crystal's structure or ground state is in some doubt; see the notes after the results.", "structure": {"origin_choice": 2, "cell": {"a": 4.313, "c": 9.689}, "sites": [["Ba", "2c", 0.25, 0.25, 0.3036], ["Ti", "2a", 0.75, 0.25, 0], ["Ir", "2c", 0.25, 0.25, 0.8657]], "relaxed_in": "r²SCAN", "starting_structure": "a guess, made by putting other elements into a known structure and scaling its cell"}, "values": {"unscreened_plasma_energy_of_free_electrons_eV": 2.32, "least_unscreened_plasma_energy_over_polarisations_eV": 1.1, "polarisation_of_plasmon_and_onset": "across c", "lowest_plasmon_eV": 10.08, "interband_onset_eV": null, "reflectance_percent": {"450 nm": 38, "550 nm": 39, "633 nm": 45, "650 nm": 46}, "permittivity_at_633_nm": {"ε1": -0.96, "ε2": 11}, "dip_in_reflectance": {"wavelength_nm": 410, "reflectance_percent": 31}, "interband_ε2": {"0.5 eV": 17, "0.75 eV": 14, "1 eV": 28, "1.25 eV": 26, "1.5 eV": 21, "2 eV": 11, "3 eV": 7.7, "5 eV": 7.8}, "plasmonic_quality_−ε1/ε2_at_633_nm": 0.08, "colour_CIELAB": {"L*": 70, "a*": 3, "b*": 4, "C*": 4}, "sunlight_absorbed_by_an_opaque_piece_percent": 53, "daylight_through_a_10_nm_film_percent": 42, "width_of_hyperbolic_range_eV": 0.0, "absorption_of_a_small_sphere_in_water_um2_per_um3": {"400 to 700 nm": 20, "700 to 1350 nm": 6.2}, "mean_interband_ε2_from_800_to_2500_nm": 21}, "ground_state": {"method": "r²SCAN", "program": "dft", "energy_above_hull_meV_per_atom": 101, "magnetic_order": "none"}, "notes_on_the_results": {"notes": ["The free electrons' plasma energy is 2.32 eV (2.7 across c and 1.1 along c). The plasmon is given for light polarised across c, where the crystal conducts best. That polarisation's ε₁ first rises through zero at 0.65 eV, but with an ε₂ of 14 that is too damped to count as a plasmon. The lowest zero that is sharp, or has little loss, is the plasmon at 10.08 eV. By axis, the lowest plasmons are: none under 8 eV (a zero at 0.65 eV is too damped) across c and 2.83 eV (a zero at 0.11 eV is too damped) along c.", "Up to 8 eV, the mean ε₂ of the transitions between bands has local peaks of 27 at 1.1 eV and 14 at 3.9 eV. For light polarised across c, the ε₂ of the transitions between bands is already over 1 at 0.3 eV, the lowest energy that is looked at, so no onset is given. A clear window, in which it stays under 1 just above the plasmon, is looked for only where the plasmon lies under 5 eV.", "At 633 nm, by axis, ε is 2.2 + 9.4i across c and −7.3 + 16i along c. Depending on the polarisation, it reflects 37% across c and 61% along c, a contrast of 23 points by the unrounded values.", "Between 0.5 and 5 eV, a small sphere of it in water absorbs with its most prominent peak at 2.74 eV, where its cross-section for each volume is 30 μm² per μm³ and ε is −1.7 + 4.8i for the polarisation that absorbs most. By 5 eV that cross-section has risen further, to 65. The sphere's plasmon needs ε₁ near −3.5 and a small ε₂.", "From 1.83 eV to 2.82 eV, ε₁ is negative for one polarisation and positive for another, and that is the widest of several such stretches. But to count as hyperbolic it has to be larger in size than ε₂ in both, and no such range is 0.05 eV wide. Within that stretch it comes nearest at 2.24 eV, where ε is 4.8 + 8.1i across c and −4.8 + 9.4i along c.", "The remaining notes are on the crystal's structure and ground state.", "The crystal's relaxation moved far from the starting structure.", "Spin–orbit coupling takes the ground state's density of states at the Fermi level from 0.91 to 1.26 per eV per atom. So large a change may come from a sharp peak, and is then unreliable."]}, "run_times": {"this_property": ["r²SCAN single point with independent-particle optics (6 atoms, 300 k-points, 75-point k-mesh for the optics, 120 bands, k·p interpolation between the k-points): 57 s on 4 vCPUs (Intel Xeon)."]}}